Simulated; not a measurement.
{"formula": "CuGa2Al6", "space_group": "Immm", "property": "optical response and colour of a metal", "method": {"name": "r²SCAN", "program": "dft", "known_error": "In our tests on 21 metals, its reflectance near 633 nm missed the measured one by 4 percentage points in the median, but by 19 to 28 in copper, TiN and AuAl₂, and in an earlier test by 38 in VN."}, "notes": ["The spectrum is that of independent particles, without local fields or spin–orbit coupling. The free electrons' damping isn't calculated, but taken as 0.1 eV. The transitions between bands are smeared by 0.1 eV, and their lifetimes, which would smooth peaks and dips, are left out.", "A reflectance is a flat surface's at normal incidence, and the colour is that of its mirror reflection in daylight. They and ε are means over polarisations. The film is free-standing and has that mean ε, and the sunlight is AM1.5G. The sphere is far smaller than the wavelength, and a value for a range is a mean over photon energy.", "The lowest plasmon is taken as the first energy at which ε₁ rises through zero with an ε₂ under 2, or under 5 if that zero is sharp. The strongest peak of energy loss can lie far higher. Over 8 eV ε₁ often grazes zero, so the plasmon can be many eV wide, and another zero could have counted. Its energy hasn't been tested against measurement."], "values": {"unscreened_plasma_energy_of_free_electrons_eV": 6.38, "least_unscreened_plasma_energy_over_polarisations_eV": 6.13, "polarisation_of_plasmon_and_onset": "none, as they are those of the mean ε", "lowest_plasmon_eV": 15.01, "interband_onset_eV": null, "reflectance_percent": {"450 nm": 77, "550 nm": 69, "633 nm": 58, "650 nm": 56}, "permittivity_at_633_nm": {"ε1": 27, "ε2": 35}, "interband_ε2": {"0.5 eV": 31, "0.75 eV": 20, "1 eV": 12, "1.25 eV": 15, "1.5 eV": 25, "2 eV": 38, "3 eV": 20, "5 eV": 4.1}, "colour_CIELAB": {"L*": 86, "a*": -5, "b*": -7, "C*": 9}, "sunlight_absorbed_by_an_opaque_piece_percent": 35, "daylight_through_a_10_nm_film_percent": 6, "width_of_hyperbolic_range_eV": 0.0, "absorption_of_a_small_sphere_in_water_um2_per_um3": {"400 to 700 nm": 5.1, "700 to 1350 nm": 5.2}, "mean_interband_ε2_from_800_to_2500_nm": 20}, "structure": {"cell": {"a": 4.213, "b": 5.978, "c": 12.589}, "sites": [["Cu", "2a", 0, 0, 0], ["Ga", "4i", 0, 0, 0.3333], ["Al", "4h", 0, 0.2684, 0.5], ["Al", "8l", 0, 0.2411, 0.1587]], "relaxed_in": "r²SCAN", "starting_structure": "a calculated one from the Alexandria database"}, "ground_state": {"method": "r²SCAN", "program": "dft", "energy_above_hull_meV_per_atom": 43, "magnetic_order": "none"}, "notes_on_the_results": {"notes": ["The free electrons' plasma energy is 6.38 eV (6.6 along a, 6.4 along b and 6.1 along c). The mean ε₁ first rises through zero at 1.17 eV, but with an ε₂ of 15 that is too damped to count as a plasmon. The lowest zero that is sharp, or has little loss, is the plasmon at 15.01 eV.", "Up to 8 eV, the mean ε₂ of the transitions between bands has a local peak of 68 at 2.3 eV. It is already over 1 at 0.3 eV, the lowest energy that is looked at, so no onset is given. A clear window, in which it stays under 1 just above the plasmon, is looked for only where the plasmon lies under 5 eV.", "At 633 nm, depending on the polarisation, it reflects 56% along a, 60% along b and 58% along c, a contrast of 4 points.", "Between 0.5 and 5 eV, a small sphere of it in water absorbs with its most prominent peak at 1.14 eV, where its cross-section for each volume is 8.3 μm² per μm³ and ε is −3.6 + 14i for the polarisation that absorbs most. By 5 eV that cross-section has risen further, to 53. The sphere's plasmon needs ε₁ near −3.5 and a small ε₂.", "From 2.27 eV to 2.34 eV, ε₁ is negative for one polarisation and positive for another. But to count as hyperbolic it has to be larger in size than ε₂ in both, and no such range is 0.05 eV wide. Within that stretch it comes nearest at 2.30 eV, where ε is 6.7 + 62i along a, −6.6 + 72i along b and 3.1 + 72i along c.", "The remaining notes are on the crystal's structure and ground state.", "The crystal's relaxation began in space group C2/m with 9 atoms in the primitive cell, and ended within 0.03 Å of the higher symmetry of space group Immm."]}, "run_times": {"this_property": ["r²SCAN single point with independent-particle optics (9 atoms, 432 k-points, 81 bands, k·p interpolation between the k-points): 73 s on 4 vCPUs (AMD EPYC)."]}}